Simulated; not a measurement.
{"formula": "Na2LiTlF6", "space_group": "P2_1/c", "property": "Bader charges", "method": {"name": "r²SCAN, with Bader's analysis of the density", "program": "our DFT code", "known_error": "In our tests on over 100 crystals, our DFT code's and VASP's mean charges of an element differed by 0.01 e in the median, and by about 0.3 e at most, in perchlorates, where our DFT code's match a calculation with all the electrons."}, "notes": ["A Bader charge is not an oxidation state: in a salt it's usually smaller, and in an alloy it also counts how the atoms share the space.", "Our own script averages the atoms' charges, and gives any maximum of the density on a bond between two like atoms of a non-metal or metalloid to those atoms.", "The values leave out spin–orbit coupling.", "The remaining notes are on the crystal's structure and ground state.", "The gap of a halide in r²SCAN is typically 25 to 35% too narrow, by our tests."], "values": {"mean_charges_e": {"Na": 0.91, "Li": 0.92, "Tl": 1.9, "F": -0.77}, "mean_basin_volumes_Å3": {"Na": 8.2, "Li": 3.1, "Tl": 14.8, "F": 15.1}}, "structure": {"cell": {"a": 5.465, "b": 5.669, "c": 9.528, "beta": 122.05}, "sites": [["Na", "4e", 0.2109, 0.0651, 0.7411], ["Li", "2a", 0, 0, 0], ["Tl", "2d", 0.5, 0, 0.5], ["F", "4e", 0.1198, 0.2073, 0.4358], ["F", "4e", 0.2198, 0.694, 0.4268], ["F", "4e", 0.3796, 0.058, 0.246]], "relaxed_in": "r²SCAN", "starting_structure": "a calculated one from the Alexandria database"}, "ground_state": {"method": "r²SCAN", "program": "our DFT code", "energy_above_hull_meV_per_atom": 28, "magnetic_order": "none"}, "run_times": {"this_property": ["Our DFT code, r²SCAN single point with Bader charges (20 atoms, 168 k-points): 12 s on 16 vCPUs (Intel Xeon)."]}}